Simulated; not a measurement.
{"formula": "Sr5SnS6", "space_group": "C2/m", "property": "infrared spectrum", "method": {"name": "r²SCAN+rVV10, from the harmonic vibrations at Γ and the Born charges, with the response to a field in r²SCAN", "program": "dft", "known_error": "In our tests of r²SCAN on 200 measured infrared and Raman lines of 41 crystals, half of the frequencies were within 1.6% and nine in ten within 7%, soft ones worst, but no intensity was compared with a measurement."}, "notes": ["By symmetry, the optical modes are 7Ag + 8Bg, seen in Raman spectra alone; and 7Au + 11Bu, seen in infrared spectra alone.", "Only a few kinds of bond are examined in naming a mode's motion, so it may also stretch others.", "The lines are at their harmonic, transverse frequencies. Stability away from Γ wasn't calculated. Intensities are areas, averaged over directions and for a mole of the formula as it's written. A relative one has the largest as 100, and is null where symmetry forbids the line. Brackets give the direction of the field that is absorbed. Only the main shares of the kinetic energy are given.", "The values leave out spin–orbit coupling.", "The remaining notes are on the crystal's structure and ground state.", "The gap in r²SCAN+rVV10 is typically 20 to 30% too narrow, by our tests."], "caution": "Some of these results are doubtful; see the notes after them.", "structure": {"cell": {"a": 7.336, "b": 12.705, "c": 7.334, "beta": 109.46}, "sites": [["Sr", "2a", 0, 0, 0], ["Sr", "4g", 0, 0.3346, 0], ["Sr", "4h", 0, 0.1669, 0.5], ["Sn", "2d", 0, 0.5, 0.5], ["S", "4i", 0.2512, 0, 0.7485], ["S", "8j", 0.2488, 0.3342, 0.7492]], "relaxed_in": "r²SCAN+rVV10", "starting_structure": "a calculated one from the Alexandria database"}, "values": {"infrared_active_lines": 18, "strongest_line_cm-1": 151, "its_intensity_km_per_mol": 699, "total_intensity_km_per_mol": 5074, "highest_polar_longitudinal_frequency_cm-1": 288, "lines": [{"frequency_cm-1": 55, "symmetry": "Bu (⊥ b)", "relative_intensity": 38, "raman_active": false, "kinetic_energy": "Sn 62%, Sr 21%, S 17%"}, {"frequency_cm-1": 64, "symmetry": "Bu (⊥ b)", "relative_intensity": 32, "raman_active": false, "kinetic_energy": "Sn 66%, Sr 21%"}, {"frequency_cm-1": 68, "symmetry": "Au (∥ b)", "relative_intensity": 31, "raman_active": false, "kinetic_energy": "Sn 70%, Sr 19%"}, {"frequency_cm-1": 106, "symmetry": "Bg", "relative_intensity": null, "raman_active": true, "kinetic_energy": "Sr 94%"}, {"frequency_cm-1": 106, "symmetry": "Bu (⊥ b)", "relative_intensity": 0, "raman_active": false, "kinetic_energy": "Sr 93%"}, {"frequency_cm-1": 108, "symmetry": "Bu (⊥ b)", "relative_intensity": 1, "raman_active": false, "kinetic_energy": "Sr 76%"}, {"frequency_cm-1": 109, "symmetry": "Au (∥ b)", "relative_intensity": 0, "raman_active": false, "kinetic_energy": "Sr 89%"}, {"frequency_cm-1": 111, "symmetry": "Bg", "relative_intensity": null, "raman_active": true, "kinetic_energy": "Sr 93%"}, {"frequency_cm-1": 112, "symmetry": "Ag", "relative_intensity": null, "raman_active": true, "kinetic_energy": "Sr 90%"}, {"frequency_cm-1": 116, "symmetry": "Bg", "relative_intensity": null, "raman_active": true, "kinetic_energy": "Sr 89%"}, {"frequency_cm-1": 133, "symmetry": "Bu (⊥ b)", "relative_intensity": 36, "raman_active": false, "kinetic_energy": "S 46%, Sr 41%"}, {"frequency_cm-1": 139, "symmetry": "Au (∥ b)", "relative_intensity": 10, "raman_active": false, "kinetic_energy": "Sr 83%"}, {"frequency_cm-1": 141, "symmetry": "Bu (⊥ b)", "relative_intensity": 58, "raman_active": false, "kinetic_energy": "Sr 53%, S 47%"}, {"frequency_cm-1": 146, "symmetry": "Bg", "relative_intensity": null, "raman_active": true, "kinetic_energy": "Sr 95%"}, {"frequency_cm-1": 146, "symmetry": "Ag", "relative_intensity": null, "raman_active": true, "kinetic_energy": "Sr 98%"}, {"frequency_cm-1": 151, "symmetry": "Au (∥ b)", "relative_intensity": 100, "raman_active": false, "kinetic_energy": "S 67%, Sr 30%"}, {"frequency_cm-1": 154, "symmetry": "Bu (⊥ b)", "relative_intensity": 99, "raman_active": false, "kinetic_energy": "S 56%, Sr 42%", "motion": "stretches Sr–S"}, {"frequency_cm-1": 178, "symmetry": "Bu (⊥ b)", "relative_intensity": 0, "raman_active": false, "kinetic_energy": "Sr 89%"}, {"frequency_cm-1": 182, "symmetry": "Bg", "relative_intensity": null, "raman_active": true, "kinetic_energy": "S 97%"}, {"frequency_cm-1": 185, "symmetry": "Ag", "relative_intensity": null, "raman_active": true, "kinetic_energy": "S 98%"}, {"frequency_cm-1": 200, "symmetry": "Bg", "relative_intensity": null, "raman_active": true, "kinetic_energy": "S 97%", "motion": "stretches Sr–S"}, {"frequency_cm-1": 202, "symmetry": "Bu (⊥ b)", "relative_intensity": 97, "raman_active": false, "kinetic_energy": "S 84%, Sr 16%", "motion": "stretches Sr–S"}, {"frequency_cm-1": 203, "symmetry": "Ag", "relative_intensity": null, "raman_active": true, "kinetic_energy": "S 98%", "motion": "stretches Sr–S"}, {"frequency_cm-1": 203, "symmetry": "Au (∥ b)", "relative_intensity": 85, "raman_active": false, "kinetic_energy": "S 85%", "motion": "stretches Sr–S"}, {"frequency_cm-1": 207, "symmetry": "Bu (⊥ b)", "relative_intensity": 97, "raman_active": false, "kinetic_energy": "S 80%, Sr 20%", "motion": "stretches Sr–S"}, {"frequency_cm-1": 209, "symmetry": "Bu (⊥ b)", "relative_intensity": 26, "raman_active": false, "kinetic_energy": "S 88%", "motion": "stretches Sr–S"}, {"frequency_cm-1": 214, "symmetry": "Bg", "relative_intensity": null, "raman_active": true, "kinetic_energy": "S 89%", "motion": "stretches Sr–S"}, {"frequency_cm-1": 218, "symmetry": "Ag", "relative_intensity": null, "raman_active": true, "kinetic_energy": "S 97%"}, {"frequency_cm-1": 221, "symmetry": "Bg", "relative_intensity": null, "raman_active": true, "kinetic_energy": "S 88%", "motion": "stretches Sr–S"}, {"frequency_cm-1": 223, "symmetry": "Au (∥ b)", "relative_intensity": 16, "raman_active": false, "kinetic_energy": "S 97%", "motion": "stretches Sr–S"}, {"frequency_cm-1": 230, "symmetry": "Ag", "relative_intensity": null, "raman_active": true, "kinetic_energy": "S 96%", "motion": "stretches Sr–S"}, {"frequency_cm-1": 234, "symmetry": "Au (∥ b)", "relative_intensity": 0, "raman_active": false, "kinetic_energy": "S 97%", "motion": "stretches Sr–S"}, {"frequency_cm-1": 250, "symmetry": "Ag", "relative_intensity": null, "raman_active": true, "kinetic_energy": "S 100%", "motion": "stretches Sr–S"}]}, "ground_state": {"method": "r²SCAN+rVV10", "program": "dft", "energy_above_hull_meV_per_atom": 31, "magnetic_order": "none"}, "notes_on_the_results": {"notes": ["The second strongest line, at 154 cm⁻¹, is 99% as strong as the strongest, so a small error could make them change places.", "The Born charges, as means over directions and each element's atoms, are 2.38 for Sr, 3.61 for Sn and −2.59 for S. A line's dipole needn't follow from the mean Born charges, since their principal values run from −3.27 to −2.24 for S."]}, "run_times": {"this_property": ["r²SCAN+rVV10 finite-difference Γ-point phonons with their ground state (12 atoms, 60 k-points): 96 s on 16 vCPUs (AMD EPYC).", "r²SCAN DFPT permittivity and Born charges with their ground state (12 atoms, 60 k-points, further k-points of its own for the field's response): 27 s on 16 vCPUs (AMD EPYC).", "Together these used 33 vCPU-minutes."]}}